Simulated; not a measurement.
{"formula": "Ca2AuGa7", "space_group": "P4mm", "property": "Mössbauer parameters", "of": {"nucleus": "197Au"}, "method": {"name": "r²SCAN", "program": "dft", "known_error": "Those of linear gold(I) were 11 to 38% too small, and those of square-planar gold(III) up to 1.9 mm/s off, most of all where the measured one is near zero."}, "notes": ["Spin–orbit coupling is left out, which can move the gradients at and beside Au. In our tests it moved some heavy elements' by next to nothing, and Bi's in Bi₂Se₃ by over half.", "The line was fitted to shifts from −1.47 to +2.45 mm/s, so one outside that range may be further off."], "caution": "The crystal's structure or ground state is in some doubt; see the notes after the results.", "values": {"sites": {"Au": {"isomer_shift_mm_per_s": null, "quadrupole_splitting_mm_per_s": -2.13, "Vzz_1e21_V_per_m2": -20.1, "asymmetry": 0, "Vzz_axis": "along c (towards a neighbouring Ga)"}}}, "structure": {"cell": {"a": 4.2, "c": 11.185}, "sites": [["Ca", "1a", 0, 0, 0], ["Ca", "1b", 0.5, 0.5, 0.505], ["Au", "1a", 0, 0, 0.6141], ["Ga", "1a", 0, 0, 0.3898], ["Ga", "1b", 0.5, 0.5, 0.1136], ["Ga", "1b", 0.5, 0.5, 0.8929], ["Ga", "2c", 0.5, 0, 0.2507], ["Ga", "2c", 0.5, 0, 0.7555]], "relaxed_in": "r²SCAN", "starting_structure": "a calculated one from the Materials Project"}, "ground_state": {"method": "r²SCAN", "program": "dft", "energy_above_hull_meV_per_atom": 0, "magnetic_order": "none"}, "notes_on_the_results": {"notes": ["The parameters are for atoms at rest. Velocities are for the γ ray of 77.3 keV. The splitting has the sign of eQVzz, for the ground level's tabulated quadrupole moment Q of +547 mb (Stone, IAEA, INDC(NDS)-0833, 2021).", "At Au the isomer shift comes out as +3.93 mm/s.", "By Löwdin's projections in the DFT code, Au's d orbitals hold 9.56 electrons, and dxy + dx²−y² − (dxz + dyz)/2 − dz² is +0.02, with z along the axis of Vzz. These counts move charge from anions to cations, so they compare only between sites with like neighbours, and to about 0.03 electron. A positive imbalance makes Vzz more positive, but uneven p orbitals, which aren't counted, often outweigh it.", "The isomer shift is against a source in Pt, from the density at the nucleus by a straight line that is fitted to the measured shifts of 12 sites. It misses those by nearly a fifth of their range, so the shift isn't given as a value.", "The remaining notes are on the crystal's structure and ground state.", "Learned potentials relaxed some other structures of this formula and put them higher, and DFT didn't calculate them, so one may still be lower."]}, "run_times": {"this_property": ["r²SCAN single point with electric field gradients (10 atoms, 1,960 k-points): 1.9 min on 4 vCPUs (Intel Xeon).", "r²SCAN single point with electric field gradients on a coarser k-mesh as a check (10 atoms, 968 k-points): 90 s on 4 vCPUs (Intel Xeon).", "r²SCAN single point (10 atoms, 432 k-points): 31 s on 4 vCPUs (AMD EPYC).", "Together these used 16 vCPU-minutes."]}}